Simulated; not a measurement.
{"formula": "AgIrF7", "space_group": "Pnma", "property": "dielectric response", "method": {"name": "PBEsol+U (U = 5 eV on Ag and 2.5 eV on Ir) perturbation theory, at 0 K, in its magnetic order", "program": "dft", "known_error": "In our tests of PBEsol on magnetic insulators, nearly all with a U, the electronic permittivity was typically 17% above the measured one (17 crystals, whose mean errors ran from 5 to 40%), and the static one typically 15% off, mostly too high, and at worst by about 43% (19, many measured at room temperature), but no tested crystal had a moment on a 4d or 5d metal."}, "notes": ["The indices and the reflectance, at normal incidence, hold well below the gap and above the vibrations, and the polarisability is by Clausius and Mossotti's relation. A single permittivity is a mean over directions, and the single index and the reflectance follow from the mean electronic permittivity. The principal indices are listed lowest first, and the birefringence is their spread.", "Tensors have x along a and y in the plane of a and b, and a Born tensor is that of the atom at its site's listed position, with a row for each direction of the field. An element's sites are numbered in the structure's order.", "The listed frequencies are harmonic, at Γ and transverse, with each degenerate set given once. Stability away from Γ wasn't calculated.", "The values leave out spin–orbit coupling.", "The remaining notes are on the crystal's structure and ground state.", "The magnetic orders were compared without spin–orbit coupling, which is strong on Ir, and can change which is lowest.", "r²SCAN can choose the wrong magnetic order, or give one to a crystal that really has none."], "caution": "Some of these results are doubtful; see the notes after them.", "structure": {"cell": {"a": 7.891, "b": 7.078, "c": 10.386}, "sites": [["Ag", "4c", 0.1495, 0.25, 0.245], ["Ir", "4c", 0.3057, 0.25, 0.5587], ["F", "4c", 0.0208, 0.25, 0.0154], ["F", "4c", 0.0946, 0.25, 0.6318], ["F", "4c", 0.401, 0.25, 0.2039], ["F", "8d", 0.1189, 0.5657, 0.1793], ["F", "8d", 0.2352, 0.0674, 0.4365]], "relaxed_in": "r²SCAN", "starting_structure": "a measured one from the Crystallography Open Database"}, "values": {"static_permittivity": 10.4, "electronic_permittivity": 6.99, "ionic_permittivity": 3.37, "refractive_index": 2.64, "principal_refractive_indices": [2.002, 2.359, 3.376], "birefringence": 1.374, "reflectance_below_the_gap": 0.204, "electronic_polarisability_Å3_per_formula_unit": 23.3, "static_permittivity_tensor": [[7.63, 0, 0], [0, 6.08, 0], [0, 0, 17.4]], "electronic_permittivity_tensor": [[5.57, 0, 0], [0, 4.01, 0], [0, 0, 11.4]], "born_charges_e": [{"site": "Ag", "mean": 2.26, "tensor": [[3.08, 0, -0.35], [0, 1.83, 0], [-0.47, 0, 1.87]]}, {"site": "Ir", "mean": 4.0, "tensor": [[4.06, 0, -1.0], [0, 3.27, 0], [0.46, 0, 4.66]]}, {"site": "F1", "mean": -0.93, "tensor": [[-1.75, 0, -0.96], [0, -0.43, 0], [-0.15, 0, -0.6]]}, {"site": "F2", "mean": -0.79, "tensor": [[-1.29, 0, 0.48], [0, -0.31, 0], [0.62, 0, -0.77]]}, {"site": "F3", "mean": -1.05, "tensor": [[-2.52, 0, -0.18], [0, -0.37, 0], [3.21, 0, -0.26]]}, {"site": "F4", "mean": -1.58, "tensor": [[-0.52, -0.24, 0.17], [-0.31, -1.29, 0.94], [0.82, 2.92, -2.92]]}, {"site": "F5", "mean": -0.17, "tensor": [[-0.27, 0.08, 0.22], [-0.27, -0.71, -0.69], [0.23, 0.84, 0.48]]}], "infrared_active_frequencies_cm-1": [33, 48, 55, 60, 67, 76, 94, 96, 103, 111, 139, 154, 190, 193, 225, 225, 228, 234, 238, 240, 247, 248, 254, 261, 275, 303, 315, 317, 367, 497, 554, 580, 592, 607, 610, 620, 626, 632, 697, 699], "permittivity_that_each_adds": [0.01, 0.19, 0.07, 0.06, 0.03, 0.02, 0.31, 0.35, 0.02, 0.05, 0.02, 0.13, 0.0, 0.0, 0.0, 0.0, 0.03, 0.01, 0.0, 0.03, 0.01, 0.06, 0.01, 0.0, 0.0, 0.0, 0.03, 0.0, 0.96, 0.19, 0.38, 0.0, 0.12, 0.11, 0.01, 0.01, 0.06, 0.0, 0.02, 0.03], "other_optical_frequencies_cm-1": [21, 24, 31, 36, 37, 37, 39, 43, 47, 49, 59, 60, 71, 72, 81, 83, 85, 99, 105, 107, 109, 138, 141, 141, 154, 187, 190, 192, 198, 217, 217, 221, 223, 226, 234, 237, 238, 239, 240, 249, 253, 255, 256, 277, 283, 283, 300, 316, 322, 388, 497, 551, 565, 594, 595, 595, 605, 612, 616, 617, 625, 628, 638, 699, 700], "highest_polar_longitudinal_frequency_cm-1": 707}, "ground_state": {"method": "r²SCAN", "program": "dft", "energy_above_hull_meV_per_atom": 7, "magnetic_order": "antiferromagnetic"}, "notes_on_the_results": {"notes": ["For one entry of the Born tensor of the site F3, PBEsol+U, on its own structure, gives 3.21 e and HSE06 gives 0.24 e. So large a difference is rare in our runs, and either calculation's Born charges may be far off, as may any figure that rests on them.", "In r²SCAN the gap is under 0.3 eV, so the crystal was relaxed again in PBEsol+U, with a U of 5 eV on Ag and 2.5 eV on Ir. These results are for that crystal, and the structure that is given is the one from which it began. The new cell is 0.9% larger, and its gap on the k-mesh is 0.36 eV.", "The k-mesh may be coarse for the vibrations. It wasn't refined further, since a small error in their forces would change the static permittivity by under 4%.", "The least direct gap is only 0.32 eV in PBEsol+U, whose gaps are usually too narrow, so the electronic permittivity and the figures that grow with it may be too large. In our tests r²SCAN's ε∞ was 7% above measurement in GaAs, but 29% in Cu₂O, whose band edge has d states.", "Of the 3.37 that the ions add to the mean permittivity, 0.96 comes from the vibration at 367 cm⁻¹ (kinetic energy 99% F), 0.38 from that at 554 cm⁻¹ (99% F) and 0.35 from that at 96 cm⁻¹ (47% Ag, 36% F and 17% Ir). The lowest vibration that adds 0.1 or more is at 48 cm⁻¹ (46% Ag, 42% F and 12% Ir), and adds 0.19. The polar vibrations' mean frequency, weighted by what each adds and taken over inverse squares, is 121 cm⁻¹. That leaves out those under 48 cm⁻¹, which together add only 0.01.", "The lowest optical vibration's kinetic energy is 88% F and 11% Ir, and the highest one's 89% F and 11% Ir.", "The lowest vibration at Γ, at 21 cm⁻¹, is too near zero to tell whether the crystal would distort.", "With so narrow a gap the electronic permittivity can be far off.", "The structure's symmetry forbids piezoelectricity.", "A separate calculation in HSE06, on the structure that is given, gave a mean electronic permittivity of 3.18. HSE06 was usually the nearer to measurement in our tests on magnets, so this record's electronic permittivity and indices may be too high by more than its known error says. But with so narrow a gap HSE06's can be far off too.", "The remaining notes are on the crystal's structure and ground state.", "The ground state's band edges weren't searched for again with spin–orbit coupling, so its gap with that may be too wide.", "Without a U, the gap in r²SCAN of a compound with moments on an open d shell can be several times too narrow."]}, "run_times": {"this_property": ["PBEsol+U single point, 6 runs (36 atoms, 24 k-points, spin-polarised): 57 s to 2.7 min each on 4 vCPUs (Intel Xeon), summing to 9.5 min.", "PBEsol+U single point, 2 runs (36 atoms, spin-polarised): 26 s (72 k-points) and 81 s (96 k-points) on 16 vCPUs.", "PBEsol+U search for the lowest filling of the orbitals (36 atoms, 4 k-points, spin-polarised, light settings): 3.6 min on 4 vCPUs (Intel Xeon).", "PBEsol+U relaxation (36 atoms, 36 k-points, spin-polarised, 9 steps): 1.7 min on 16 vCPUs (Intel Xeon).", "PBEsol+U single point with band energies, 3 runs (36 atoms, 72 k-points, spin-polarised): from 53 s (bands at 7 k-points) to 2.0 min (bands at 16 k-points) on 16 vCPUs, summing to 4.0 min.", "PBEsol+U DFPT Γ-point phonons, permittivity and Born charges with their ground state (36 atoms, 72 k-points, further k-points of its own for the field's response, spin-polarised): 36 min on 16 vCPUs (Intel Xeon).", "Together these used 13 vCPU-hours."]}}